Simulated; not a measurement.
{"formula": "Cs2CePd3F12", "space_group": "R-3m", "property": "electric field gradients and quadrupole couplings", "method": {"name": "r²SCAN", "program": "dft", "known_error": "In our tests on 74 crystals, 83 quadrupole couplings of various elements lay typically 10% from the measured ones, and within 25% four times in five, though small ones can be far off."}, "notes": ["The gradients are for atoms at rest. Vzz is the tensor's principal value of largest size. A coupling is the size of eQVzz/h, for the isotope's tabulated quadrupole moment Q (Stone, IAEA, INDC(NDS)-0833, 2021). A site's number counts its element's sites in the structure's order.", "Spin–orbit coupling is left out, which can move the gradients at and beside Ce. In our tests it moved some heavy elements' by next to nothing, and Bi's in Bi₂Se₃ by over half.", "The remaining notes are on the crystal's structure and ground state.", "In our tests on compounds of Rh, Ir, Pd, Pt or Au with oxygen or a halogen, the gap in r²SCAN was typically 30 to 50% narrower than HSE06's, which may itself be too wide."], "caution": "Some of these results are doubtful; see the notes after them.", "structure": {"cell": {"a": 6.842, "c": 24.776}, "sites": [["Cs", "6c", 0, 0, 0.38], ["Ce", "3a", 0, 0, 0], ["Pd", "9d", 0.5, 0, 0.5], ["F", "18h", 0.1396, 0.8604, 0.1969], ["F", "18h", 0.1528, 0.8472, 0.9526]], "relaxed_in": "r²SCAN", "starting_structure": "a calculated one from the Alexandria database"}, "values": {"sites": {"Cs": {"Vzz_1e21_V_per_m2": -1.97, "asymmetry": 0.0, "Vzz_axis": "along c", "isotope": "133Cs", "quadrupole_coupling_size_MHz": 0.163, "highest_NQR_line_MHz": 0.035}, "Ce": {"Vzz_1e21_V_per_m2": 9.45, "asymmetry": 0.0}, "Pd": {"Vzz_1e21_V_per_m2": null}, "F1": {"Vzz_1e21_V_per_m2": -15.2, "asymmetry": 0.89}, "F2": {"Vzz_1e21_V_per_m2": 1.11, "asymmetry": 0.26}}}, "ground_state": {"method": "r²SCAN", "program": "dft", "energy_above_hull_meV_per_atom": 92, "magnetic_order": "none"}, "notes_on_the_results": {"notes": ["In 10²¹ V/m², Vzz comes out as −31.3 (asymmetry 0.05) at Pd. That isn't given as a value, since it's what is left of large parts that cancel, on which our codes have disagreed.", "Where the asymmetry is near 1, Vzz's sign and axis say little."]}, "run_times": {"this_property": ["r²SCAN single point with electric field gradients (18 atoms, 196 k-points): 2.0 min on 4 vCPUs (Intel Xeon)."]}}